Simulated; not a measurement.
{"formula": "V2WZn", "space_group": "P4/mmm", "property": "relaxed structure and formation energy", "method": {"name": "r²SCAN", "program": "dft", "known_error": "On magnetic metals in our tests, it missed measured formation enthalpies by 0.08 eV per atom and volumes by 2% on average. Its competing phases and elements may have used any of our builds. Put on one zero, their energies agreed within 0.13 meV per atom in nine of ten, but about one magnetic run in fifty ended in another state."}, "notes": ["A learned potential took the relaxation's first steps, and DFT finished it. No distortion of lower symmetry was looked for, except any that an order of spins or orbitals brings, so the crystal may be unstable against one.", "The values with spin–orbit coupling rest on a further run, with no atom moved and the spins started along c. All the others leave it out.", "In our tests the cohesive energies of 22 transition metals missed by 0.4 eV per atom on average, and a compound carries its elements' errors in proportion.", "The states at the Fermi level are averaged over about 0.1 eV.", "The formation energy is relative to bcc V, bcc W and hcp Zn.", "Our list of phases has no other structure of this formula, so none was compared.", "r²SCAN can give a metal moments that are too large, or that the real one lacks, and can choose the wrong order."], "structure": {"cell": {"a": 3.11, "c": 5.883}, "sites": [["V", "2g", 0, 0, 0.2444], ["W", "1c", 0.5, 0.5, 0], ["Zn", "1d", 0.5, 0.5, 0.5]], "relaxed_in": "r²SCAN", "before_relaxation": {"source": "a calculated one from the Alexandria database", "space_group": "P4/mmm", "cell": {"a": 3.135, "c": 5.84}, "sites": [["V", "2g", 0, 0, 0.2454], ["W", "1c", 0.5, 0.5, 0], ["Zn", "1d", 0.5, 0.5, 0.5]]}}, "values": {"formation_energy_eV_per_atom": -0.032, "energy_above_hull_meV_per_atom": 67, "cohesive_energy_eV_per_atom": 4.73, "band_gap_eV": 0.0, "states_at_fermi_level_per_eV_per_atom": 0.25, "unenhanced_sommerfeld_coefficient_mJ_per_K2_per_mol_of_atoms": 0.59, "density_g_per_cm3": 10.24, "volume_Å3_per_atom": 14.23, "magnetic_order": "antiferromagnetic", "kind_of_order_is_decided_in_this_method": true, "net_moment_μB_per_formula_unit": 0.0, "formation_energy_with_spin_orbit_eV_per_atom": -0.024, "band_gap_with_spin_orbit_eV": 0.0, "states_at_fermi_level_with_spin_orbit_per_eV_per_atom": 0.25, "dimensions_of_bonding": 3, "is_polar": false, "nearest_neighbours_Å": {"V–W": 2.63, "V–Zn": 2.66}, "neighbours": {"V": "4 W at 2.63 Å, 4 Zn at 2.66 Å and 6 V (1 at 2.88, 1 at 3.01 and 4 at 3.11 Å)", "W": "8 V at 2.63 Å, 2 Zn at 2.94 Å and 4 W at 3.11 Å", "Zn": "8 V at 2.66 Å, 2 W at 2.94 Å and 4 Zn at 3.11 Å"}, "lowest_mixture_of_other_formulas": [{"formula": "V2Zn3", "space_group": "I4/mmm", "share_of_atoms": 0.417, "formation_energy_eV_per_atom": -0.134, "structure_is_from": "Alexandria"}, {"formula": "VW", "space_group": "Imma", "share_of_atoms": 0.333, "formation_energy_eV_per_atom": -0.083, "structure_is_from": "OQMD"}, {"formula": "V2W", "space_group": "P-3m1", "share_of_atoms": 0.25, "formation_energy_eV_per_atom": -0.06, "structure_is_from": "Alexandria"}], "energy_above_that_mixture_meV_per_atom": 67}, "notes_on_the_results": {"notes": ["The hull is built from a list of measured and predicted phases of these elements, in the same method. Most of those were relaxed by a learned potential and then loosely by DFT, which in a few left the potential's cell as it was. Where a further search of such a phase's structure and magnetic order ended lower and lowers the hull, that result counts.", "It has no gap, as the valence and conduction bands overlap, by at least 0.53 eV.", "With spin–orbit coupling it has no gap, as the valence and conduction bands overlap by at least 0.51 eV. Without it there is none, as they overlap by at least 0.53 eV. The two overlaps come from different k-points, so a change in them needn't all be the coupling's."]}, "run_times": {"relaxation_and_ground_state": ["The learned potential PET-OMat, first guess at the structure, which DFT may not use (4 atoms): 12 s on 4 vCPUs (AMD EPYC).", "r²SCAN single point, 21 runs: from 4 s (4 atoms, 144 k-points, spin-polarised) to 16 s (8 atoms, 256 k-points, spin-polarised, light settings) on 4 vCPUs, summing to 3.1 min.", "r²SCAN relaxation, 3 runs (4 atoms, 648 k-points): from 6 s (5 steps) to 12 s (spin-polarised, 6 steps) on 4 vCPUs (AMD EPYC), summing to 24 s.", "r²SCAN relaxation, 2 runs (4 atoms, 3,600 k-points, 4 steps): 11 s and 22 s (spin-polarised) on 16 vCPUs (Intel Xeon).", "r²SCAN single point with band energies, 2 runs (4 atoms, 3,600 k-points, spin-polarised): 24 s (bands at 337 k-points) and 24 s (bands at 1,035 k-points) on 16 vCPUs (Intel Xeon).", "r²SCAN single point with band energies, 2 runs (4 atoms, 3,600 k-points, spin-polarised): 22 s (bands at 27 k-points) and 28 s (bands at 20 k-points) on 4 vCPUs (AMD EPYC).", "r²SCAN single point with density of states (4 atoms, 2,744 k-points, spin-polarised): 21 s on 16 vCPUs (Intel Xeon).", "r²SCAN+SOC single point with density of states (4 atoms, 2,744 k-points): 37 s on 16 vCPUs (Intel Xeon).", "r²SCAN+SOC single point with band energies (4 atoms, 2,744 k-points, bands at 13 k-points): 30 s on 16 vCPUs (Intel Xeon).", "Together these used 63 vCPU-minutes."]}}